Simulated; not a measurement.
{"series": "A molecule breaks one of a surface atom's bonds (the etchant: HCl; the surface: α-cristobalite SiO₂(101) with 4.9 Cl per nm²; the site: 1; the bond: to *O (a back bond); the atom's end groups: Cl; the atom's bonds to the solid: 3)", "what_changes": "the proton's relay", "about": "These values are gathered from the members' own records, and the series may have further members that aren't given here. A pair of members is compared in the methods that have both. The methods disagree on it if two put it in opposite orders, each by more than any stated margin, and it's otherwise too close to tell if one is within that margin. Signs are counted likewise. A percentage is null where the mean size is within the margin. Agreement between methods doesn't show that they're right.", "quantities": [{"quantity": "the barrier from the lowest earlier minimum on the surface to the saddle, in eV", "methods_and_checks": ["Plane-wave PAW DFT on slabs in VASP 6.6.1, with no zero-point terms. A learned potential proposed the structures, r²SCAN+rVV10 converged them, and any other method is a single point on those. Where 17 saddles from the same search were set against experiments, mostly for small molecules on silicon and metals, r²SCAN+rVV10's energy from the gas was off by 0.38 eV on average (70% of their mean size), and too low in 16. Against seven measured activation energies of eliminations from silanes, halodisilanes and germanes in the gas, r²SCAN+rVV10 with zero-point terms was off by 0.18 eV on average (8%), and missed our mark on the changes between like reactions (0.28 eV off, or about 100% of their mean size). On those molecules ωB97M-V (7%) and CCSD(T) (5%) met our marks. The highest step of one atom's removal didn't predict the measured activation energies of eight whole etches of Si and SiO₂, and missed our mark. Three of those, all by halogens or their atoms, had a stage for which no path to a stable product was found, and the other five were off by 0.8 eV on average (about 80%). These checks, and any counts of repeated searches, are from calculations in our DFT code, another code. The quickest 26 of 28 steps that were searched afresh in both codes had the same sort of outcome, though in one a search found only a part of the path. Their r²SCAN+rVV10 barriers and other energies differed by a mean 0.018 eV (under 2%), and by at most 0.05 eV but for two reaction energies (0.13 and 0.28 eV), whose searches probably found different products. The other 2 weren't compared. RPBE has no dispersion term, so can put a state that dispersion binds, as it does a large adsorbed molecule, far too high. The methods' agreement is therefore also counted without it. A value “on a cluster” is a hybrid's on the slab, corrected to the named method on a cluster that is cut from it, and so isn't independent of that hybrid's."], "members": [{"member": "H₂O", "r²SCAN+rVV10": 1.54, "CCSD(T) on a cluster": 1.7, "HSE06-D3(BJ)": 1.56, "rev-vdW-DF2": 1.52, "RPBE": 2.1, "ωB97M-V on a cluster": 1.58}, {"member": "none", "r²SCAN+rVV10": 1.61, "CCSD(T) on a cluster": 1.82, "HSE06-D3(BJ)": 1.65, "rev-vdW-DF2": 1.5, "RPBE": 1.71, "ωB97M-V on a cluster": 1.7}], "agreement": {"margin": 0.03, "all methods but CCSD(T) on a cluster and RPBE and ωB97M-V on a cluster": {"on_each_member's_sign": {"agree": 2, "disagree": 0}, "on_each_pair's_order": {"agree": 0, "disagree": 0, "too_close_to_tell": 1}}, "all methods": {"on_each_member's_sign": {"agree": 2, "disagree": 0}, "on_each_pair's_order": {"agree": 0, "disagree": 1}}, "HSE06-D3(BJ) against r²SCAN+rVV10": {"on_each_member's_sign": {"agree": 2, "disagree": 0}, "on_each_pair's_order": {"agree": 1, "disagree": 0}, "mean_difference": 0.03, "mean_absolute_difference_as_percent_of_the_mean_size": 1.9, "mean_absolute_difference_in_changes_between_members_as_percent_of_their_mean_size": 28.6}, "rev-vdW-DF2 against r²SCAN+rVV10": {"on_each_member's_sign": {"agree": 2, "disagree": 0}, "on_each_pair's_order": {"agree": 0, "disagree": 0, "too_close_to_tell": 1}, "mean_difference": -0.065, "mean_absolute_difference_as_percent_of_the_mean_size": 4.1, "mean_absolute_difference_in_changes_between_members_as_percent_of_their_mean_size": 128.6}, "CCSD(T) on a cluster against r²SCAN+rVV10": {"on_each_member's_sign": {"agree": 2, "disagree": 0}, "on_each_pair's_order": {"agree": 1, "disagree": 0}, "mean_difference": 0.185, "mean_absolute_difference_as_percent_of_the_mean_size": 11.7, "mean_absolute_difference_in_changes_between_members_as_percent_of_their_mean_size": 71.4}, "RPBE against r²SCAN+rVV10": {"on_each_member's_sign": {"agree": 2, "disagree": 0}, "on_each_pair's_order": {"agree": 0, "disagree": 1}, "mean_difference": 0.33, "mean_absolute_difference_as_percent_of_the_mean_size": 21.0, "mean_absolute_difference_in_changes_between_members_as_percent_of_their_mean_size": 657.1}, "ωB97M-V on a cluster against r²SCAN+rVV10": {"on_each_member's_sign": {"agree": 2, "disagree": 0}, "on_each_pair's_order": {"agree": 1, "disagree": 0}, "mean_difference": 0.065, "mean_absolute_difference_as_percent_of_the_mean_size": 4.1, "mean_absolute_difference_in_changes_between_members_as_percent_of_their_mean_size": 71.4}}}, {"quantity": "the largest rise on the whole way from the reactants to the products, any desorption included, in eV", "methods_and_checks": ["Plane-wave PAW DFT on slabs in VASP 6.6.1, with no zero-point terms. A learned potential proposed the structures, r²SCAN+rVV10 converged them, and any other method is a single point on those. Where 17 saddles from the same search were set against experiments, mostly for small molecules on silicon and metals, r²SCAN+rVV10's energy from the gas was off by 0.38 eV on average (70% of their mean size), and too low in 16. Against seven measured activation energies of eliminations from silanes, halodisilanes and germanes in the gas, r²SCAN+rVV10 with zero-point terms was off by 0.18 eV on average (8%), and missed our mark on the changes between like reactions (0.28 eV off, or about 100% of their mean size). On those molecules ωB97M-V (7%) and CCSD(T) (5%) met our marks. The highest step of one atom's removal didn't predict the measured activation energies of eight whole etches of Si and SiO₂, and missed our mark. Three of those, all by halogens or their atoms, had a stage for which no path to a stable product was found, and the other five were off by 0.8 eV on average (about 80%). These checks, and any counts of repeated searches, are from calculations in our DFT code, another code. The quickest 26 of 28 steps that were searched afresh in both codes had the same sort of outcome, though in one a search found only a part of the path. Their r²SCAN+rVV10 barriers and other energies differed by a mean 0.018 eV (under 2%), and by at most 0.05 eV but for two reaction energies (0.13 and 0.28 eV), whose searches probably found different products. The other 2 weren't compared. RPBE has no dispersion term, so can put a state that dispersion binds, as it does a large adsorbed molecule, far too high. The methods' agreement is therefore also counted without it. A value “on a cluster” is a hybrid's on the slab, corrected to the named method on a cluster that is cut from it, and so isn't independent of that hybrid's."], "members": [{"member": "H₂O", "note": "It includes the relay's own desorption. In r²SCAN+rVV10 its surface after the step lies 1.04 eV above the lowest product found, so a better way to the gas may need up to that much less.", "r²SCAN+rVV10": 1.9, "CCSD(T) on a cluster": 1.94, "HSE06-D3(BJ)": 1.86, "rev-vdW-DF2": 1.86, "RPBE": 2.12, "ωB97M-V on a cluster": 1.89}, {"member": "none", "r²SCAN+rVV10": 1.61, "CCSD(T) on a cluster": 1.82, "HSE06-D3(BJ)": 1.65, "rev-vdW-DF2": 1.5, "RPBE": 1.92, "ωB97M-V on a cluster": 1.7}], "agreement": {"margin": 0.03, "all methods but CCSD(T) on a cluster and RPBE and ωB97M-V on a cluster": {"on_each_member's_sign": {"agree": 2, "disagree": 0}, "on_each_pair's_order": {"agree": 1, "disagree": 0}}, "all methods": {"on_each_member's_sign": {"agree": 2, "disagree": 0}, "on_each_pair's_order": {"agree": 1, "disagree": 0}}, "HSE06-D3(BJ) against r²SCAN+rVV10": {"on_each_member's_sign": {"agree": 2, "disagree": 0}, "on_each_pair's_order": {"agree": 1, "disagree": 0}, "mean_difference": 0.0, "mean_absolute_difference_as_percent_of_the_mean_size": 2.3, "mean_absolute_difference_in_changes_between_members_as_percent_of_their_mean_size": 27.6}, "rev-vdW-DF2 against r²SCAN+rVV10": {"on_each_member's_sign": {"agree": 2, "disagree": 0}, "on_each_pair's_order": {"agree": 1, "disagree": 0}, "mean_difference": -0.075, "mean_absolute_difference_as_percent_of_the_mean_size": 4.3, "mean_absolute_difference_in_changes_between_members_as_percent_of_their_mean_size": 24.1}, "CCSD(T) on a cluster against r²SCAN+rVV10": {"on_each_member's_sign": {"agree": 2, "disagree": 0}, "on_each_pair's_order": {"agree": 1, "disagree": 0}, "mean_difference": 0.125, "mean_absolute_difference_as_percent_of_the_mean_size": 7.1, "mean_absolute_difference_in_changes_between_members_as_percent_of_their_mean_size": 58.6}, "RPBE against r²SCAN+rVV10": {"on_each_member's_sign": {"agree": 2, "disagree": 0}, "on_each_pair's_order": {"agree": 1, "disagree": 0}, "mean_difference": 0.265, "mean_absolute_difference_as_percent_of_the_mean_size": 15.1, "mean_absolute_difference_in_changes_between_members_as_percent_of_their_mean_size": 31.0}, "ωB97M-V on a cluster against r²SCAN+rVV10": {"on_each_member's_sign": {"agree": 2, "disagree": 0}, "on_each_pair's_order": {"agree": 1, "disagree": 0}, "mean_difference": 0.04, "mean_absolute_difference_as_percent_of_the_mean_size": 2.8, "mean_absolute_difference_in_changes_between_members_as_percent_of_their_mean_size": 34.5}}}, {"quantity": "the saddle's energy from the gas, in eV", "methods_and_checks": ["Plane-wave PAW DFT on slabs in VASP 6.6.1, with no zero-point terms. A learned potential proposed the structures, r²SCAN+rVV10 converged them, and any other method is a single point on those. Where 17 saddles from the same search were set against experiments, mostly for small molecules on silicon and metals, r²SCAN+rVV10's energy from the gas was off by 0.38 eV on average (70% of their mean size), and too low in 16. Against seven measured activation energies of eliminations from silanes, halodisilanes and germanes in the gas, r²SCAN+rVV10 with zero-point terms was off by 0.18 eV on average (8%), and missed our mark on the changes between like reactions (0.28 eV off, or about 100% of their mean size). On those molecules ωB97M-V (7%) and CCSD(T) (5%) met our marks. The highest step of one atom's removal didn't predict the measured activation energies of eight whole etches of Si and SiO₂, and missed our mark. Three of those, all by halogens or their atoms, had a stage for which no path to a stable product was found, and the other five were off by 0.8 eV on average (about 80%). These checks, and any counts of repeated searches, are from calculations in our DFT code, another code. The quickest 26 of 28 steps that were searched afresh in both codes had the same sort of outcome, though in one a search found only a part of the path. Their r²SCAN+rVV10 barriers and other energies differed by a mean 0.018 eV (under 2%), and by at most 0.05 eV but for two reaction energies (0.13 and 0.28 eV), whose searches probably found different products. The other 2 weren't compared. RPBE has no dispersion term, so can put a state that dispersion binds, as it does a large adsorbed molecule, far too high. The methods' agreement is therefore also counted without it. A value “on a cluster” is a hybrid's on the slab, corrected to the named method on a cluster that is cut from it, and so isn't independent of that hybrid's."], "members": [{"member": "H₂O", "r²SCAN+rVV10": 0.87, "CCSD(T) on a cluster": 1.16, "HSE06-D3(BJ)": 0.95, "rev-vdW-DF2": 0.93, "RPBE": 2.12, "ωB97M-V on a cluster": 0.99}, {"member": "none", "r²SCAN+rVV10": 1.42, "CCSD(T) on a cluster": 1.65, "HSE06-D3(BJ)": 1.46, "rev-vdW-DF2": 1.33, "RPBE": 1.92, "ωB97M-V on a cluster": 1.51}], "agreement": {"margin": 0.03, "all methods but CCSD(T) on a cluster and RPBE and ωB97M-V on a cluster": {"on_each_member's_sign": {"agree": 2, "disagree": 0}, "on_each_pair's_order": {"agree": 1, "disagree": 0}}, "all methods": {"on_each_member's_sign": {"agree": 2, "disagree": 0}, "on_each_pair's_order": {"agree": 0, "disagree": 1}}, "HSE06-D3(BJ) against r²SCAN+rVV10": {"on_each_member's_sign": {"agree": 2, "disagree": 0}, "on_each_pair's_order": {"agree": 1, "disagree": 0}, "mean_difference": 0.06, "mean_absolute_difference_as_percent_of_the_mean_size": 5.2, "mean_absolute_difference_in_changes_between_members_as_percent_of_their_mean_size": 7.3}, "rev-vdW-DF2 against r²SCAN+rVV10": {"on_each_member's_sign": {"agree": 2, "disagree": 0}, "on_each_pair's_order": {"agree": 1, "disagree": 0}, "mean_difference": -0.015, "mean_absolute_difference_as_percent_of_the_mean_size": 6.6, "mean_absolute_difference_in_changes_between_members_as_percent_of_their_mean_size": 27.3}, "CCSD(T) on a cluster against r²SCAN+rVV10": {"on_each_member's_sign": {"agree": 2, "disagree": 0}, "on_each_pair's_order": {"agree": 1, "disagree": 0}, "mean_difference": 0.26, "mean_absolute_difference_as_percent_of_the_mean_size": 22.7, "mean_absolute_difference_in_changes_between_members_as_percent_of_their_mean_size": 10.9}, "RPBE against r²SCAN+rVV10": {"on_each_member's_sign": {"agree": 2, "disagree": 0}, "on_each_pair's_order": {"agree": 0, "disagree": 1}, "mean_difference": 0.875, "mean_absolute_difference_as_percent_of_the_mean_size": 76.4, "mean_absolute_difference_in_changes_between_members_as_percent_of_their_mean_size": 136.4}, "ωB97M-V on a cluster against r²SCAN+rVV10": {"on_each_member's_sign": {"agree": 2, "disagree": 0}, "on_each_pair's_order": {"agree": 1, "disagree": 0}, "mean_difference": 0.105, "mean_absolute_difference_as_percent_of_the_mean_size": 9.2, "mean_absolute_difference_in_changes_between_members_as_percent_of_their_mean_size": 5.5}}}, {"quantity": "the adsorption energy, in eV", "methods_and_checks": ["Plane-wave PAW DFT on slabs in VASP 6.6.1, with no zero-point terms. A learned potential proposed the structures, r²SCAN+rVV10 converged them, and any other method is a single point on those. Where 17 saddles from the same search were set against experiments, mostly for small molecules on silicon and metals, r²SCAN+rVV10's energy from the gas was off by 0.38 eV on average (70% of their mean size), and too low in 16. Against seven measured activation energies of eliminations from silanes, halodisilanes and germanes in the gas, r²SCAN+rVV10 with zero-point terms was off by 0.18 eV on average (8%), and missed our mark on the changes between like reactions (0.28 eV off, or about 100% of their mean size). On those molecules ωB97M-V (7%) and CCSD(T) (5%) met our marks. The highest step of one atom's removal didn't predict the measured activation energies of eight whole etches of Si and SiO₂, and missed our mark. Three of those, all by halogens or their atoms, had a stage for which no path to a stable product was found, and the other five were off by 0.8 eV on average (about 80%). These checks, and any counts of repeated searches, are from calculations in our DFT code, another code. The quickest 26 of 28 steps that were searched afresh in both codes had the same sort of outcome, though in one a search found only a part of the path. Their r²SCAN+rVV10 barriers and other energies differed by a mean 0.018 eV (under 2%), and by at most 0.05 eV but for two reaction energies (0.13 and 0.28 eV), whose searches probably found different products. The other 2 weren't compared. RPBE has no dispersion term, so can put a state that dispersion binds, as it does a large adsorbed molecule, far too high. The methods' agreement is therefore also counted without it. A value “on a cluster” is a hybrid's on the slab, corrected to the named method on a cluster that is cut from it, and so isn't independent of that hybrid's."], "members": [{"member": "H₂O", "r²SCAN+rVV10": -0.66, "CCSD(T) on a cluster": -0.54, "HSE06-D3(BJ)": -0.61, "rev-vdW-DF2": -0.59, "RPBE": 0.01, "ωB97M-V on a cluster": -0.58}, {"member": "none", "r²SCAN+rVV10": -0.19, "CCSD(T) on a cluster": -0.17, "HSE06-D3(BJ)": -0.19, "rev-vdW-DF2": -0.17, "RPBE": 0.22, "ωB97M-V on a cluster": -0.19}], "agreement": {"margin": 0.03, "all methods but CCSD(T) on a cluster and RPBE and ωB97M-V on a cluster": {"on_each_member's_sign": {"agree": 2, "disagree": 0}, "on_each_pair's_order": {"agree": 1, "disagree": 0}}, "all methods": {"on_each_member's_sign": {"agree": 0, "disagree": 1, "too_close_to_tell": 1}, "on_each_pair's_order": {"agree": 1, "disagree": 0}}, "HSE06-D3(BJ) against r²SCAN+rVV10": {"on_each_member's_sign": {"agree": 2, "disagree": 0}, "on_each_pair's_order": {"agree": 1, "disagree": 0}, "mean_difference": 0.025, "mean_absolute_difference_as_percent_of_the_mean_size": 5.9, "mean_absolute_difference_in_changes_between_members_as_percent_of_their_mean_size": 10.6}, "rev-vdW-DF2 against r²SCAN+rVV10": {"on_each_member's_sign": {"agree": 2, "disagree": 0}, "on_each_pair's_order": {"agree": 1, "disagree": 0}, "mean_difference": 0.045, "mean_absolute_difference_as_percent_of_the_mean_size": 10.6, "mean_absolute_difference_in_changes_between_members_as_percent_of_their_mean_size": 10.6}, "CCSD(T) on a cluster against r²SCAN+rVV10": {"on_each_member's_sign": {"agree": 2, "disagree": 0}, "on_each_pair's_order": {"agree": 1, "disagree": 0}, "mean_difference": 0.07, "mean_absolute_difference_as_percent_of_the_mean_size": 16.5, "mean_absolute_difference_in_changes_between_members_as_percent_of_their_mean_size": 21.3}, "RPBE against r²SCAN+rVV10": {"on_each_member's_sign": {"agree": 0, "disagree": 1, "too_close_to_tell": 1}, "on_each_pair's_order": {"agree": 1, "disagree": 0}, "mean_difference": 0.54, "mean_absolute_difference_as_percent_of_the_mean_size": 127.1, "mean_absolute_difference_in_changes_between_members_as_percent_of_their_mean_size": 55.3}, "ωB97M-V on a cluster against r²SCAN+rVV10": {"on_each_member's_sign": {"agree": 2, "disagree": 0}, "on_each_pair's_order": {"agree": 1, "disagree": 0}, "mean_difference": 0.04, "mean_absolute_difference_as_percent_of_the_mean_size": 9.4, "mean_absolute_difference_in_changes_between_members_as_percent_of_their_mean_size": 17.0}}}, {"quantity": "the reaction energy, in eV", "methods_and_checks": ["Plane-wave PAW DFT on slabs in VASP 6.6.1, with no zero-point terms. A learned potential proposed the structures, r²SCAN+rVV10 converged them, and any other method is a single point on those. Where 17 saddles from the same search were set against experiments, mostly for small molecules on silicon and metals, r²SCAN+rVV10's energy from the gas was off by 0.38 eV on average (70% of their mean size), and too low in 16. Against seven measured activation energies of eliminations from silanes, halodisilanes and germanes in the gas, r²SCAN+rVV10 with zero-point terms was off by 0.18 eV on average (8%), and missed our mark on the changes between like reactions (0.28 eV off, or about 100% of their mean size). On those molecules ωB97M-V (7%) and CCSD(T) (5%) met our marks. The highest step of one atom's removal didn't predict the measured activation energies of eight whole etches of Si and SiO₂, and missed our mark. Three of those, all by halogens or their atoms, had a stage for which no path to a stable product was found, and the other five were off by 0.8 eV on average (about 80%). These checks, and any counts of repeated searches, are from calculations in our DFT code, another code. The quickest 26 of 28 steps that were searched afresh in both codes had the same sort of outcome, though in one a search found only a part of the path. Their r²SCAN+rVV10 barriers and other energies differed by a mean 0.018 eV (under 2%), and by at most 0.05 eV but for two reaction energies (0.13 and 0.28 eV), whose searches probably found different products. The other 2 weren't compared. RPBE has no dispersion term, so can put a state that dispersion binds, as it does a large adsorbed molecule, far too high. The methods' agreement is therefore also counted without it. A value “on a cluster” is a hybrid's on the slab, corrected to the named method on a cluster that is cut from it, and so isn't independent of that hybrid's. A relay comes back unchanged, so it can't change this energy. Any differences here only show which forms of the surface and the product each case's search found."], "members": [{"member": "H₂O", "note": "It's to the lowest product found, which is at another bond or site than the path. The path's own is +1.24 eV in r²SCAN+rVV10.", "r²SCAN+rVV10": 0.2, "HSE06-D3(BJ)": 0.25, "rev-vdW-DF2": 0.2, "RPBE": 0.73}, {"member": "none", "note": "It's to the lowest product found, which is at another bond or site than the path. The path's own is +0.79 eV in r²SCAN+rVV10.", "r²SCAN+rVV10": 0.19, "HSE06-D3(BJ)": 0.25, "rev-vdW-DF2": 0.2, "RPBE": 0.73}], "agreement": {"margin": 0.03, "all methods but RPBE": {"on_each_member's_sign": {"agree": 2, "disagree": 0}, "on_each_pair's_order": {"agree": 0, "disagree": 0, "too_close_to_tell": 1}}, "all methods": {"on_each_member's_sign": {"agree": 2, "disagree": 0}, "on_each_pair's_order": {"agree": 0, "disagree": 0, "too_close_to_tell": 1}}, "HSE06-D3(BJ) against r²SCAN+rVV10": {"on_each_member's_sign": {"agree": 2, "disagree": 0}, "on_each_pair's_order": {"agree": 0, "disagree": 0, "too_close_to_tell": 1}, "mean_difference": 0.055, "mean_absolute_difference_as_percent_of_the_mean_size": 28.2, "mean_absolute_difference_in_changes_between_members_as_percent_of_their_mean_size": null}, "rev-vdW-DF2 against r²SCAN+rVV10": {"on_each_member's_sign": {"agree": 2, "disagree": 0}, "on_each_pair's_order": {"agree": 0, "disagree": 0, "too_close_to_tell": 1}, "mean_difference": 0.005, "mean_absolute_difference_as_percent_of_the_mean_size": 2.6, "mean_absolute_difference_in_changes_between_members_as_percent_of_their_mean_size": null}, "RPBE against r²SCAN+rVV10": {"on_each_member's_sign": {"agree": 2, "disagree": 0}, "on_each_pair's_order": {"agree": 0, "disagree": 0, "too_close_to_tell": 1}, "mean_difference": 0.535, "mean_absolute_difference_as_percent_of_the_mean_size": 274.4, "mean_absolute_difference_in_changes_between_members_as_percent_of_their_mean_size": null}}}]}